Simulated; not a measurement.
{"material": "GaN with Si on 18.8% of the cation sites and compensating vacancies on 6.25% of the cation sites, stress-free", "series": ["Wurtzites with 9 Si on cation sites and 3 cation vacancies, in a cell of 48 formula units, stress-free: the host changes", "GaN with 9 X on cation sites and 3 cation vacancies, in a cell of 48 formula units, stress-free: the element X changes", "GaN with 3n Si on cation sites and n cation vacancies, in a cell of 48 formula units, stress-free: the number n changes"], "method": "Plane-wave PAW DFT in our DFT code, with static nuclei, in a neutral periodic cell of 48 formula units, Ga36Si9N48. Structures were searched with the learned potential PET-MAD, which also proposed the steps, and relaxed on r²SCAN+rVV10's forces at the k-point (¼, ¼, ¼). Values in r²SCAN, PBEsol and LDA are each relaxed again in that functional, on its own lattice, and HSE06's are single points on the r²SCAN+rVV10 structures. Energies, gaps and charges are taken on four k-points that include Γ, after a search for lower electronic states, which also tries spin in the main method, and in the others if the gap is narrow. A gap is between the last filled and the first empty level there, a defect's included. The smooth cutoff is centred at 570 eV, or 510 eV in HSE06. The cell's size and c/a are free, and it keeps its hexagonal shape. The cations are in one fixed quasi-random arrangement. Coordinations are Hoppe's effective ones, with their weighted bond lengths. The dopants' and vacancies' sites aren't searched again in the reversed state, so it can differ in energy. Uniform reversal is a climbing elastic band on which the columns of atoms along c are held in step. The atoms are otherwise free. A barrier is its top over the starting state. That top wasn't tested for a second unstable direction, so a lower way may lie beside it. The polarisation is half the charge that a reversal moves along c, by Berry phases. Those phases, and the images' and the reversed state's energies, are at (¼, ¼, ¼). The steepest slope is the field along c at which the band's own path would run downhill throughout. Nothing is relaxed in a field, so it only estimates the intrinsic coercive field. Real films switch by nuclei and moving walls, at lower fields. The free path holds no atoms, and its barrier depends on the cell's size. It was searched with PET-MAD, on which its way between the saddles rests. The other methods have only the saddle that is highest in the main one.", "known_errors": ["The checks against measurements give mean differences, for r²SCAN+rVV10 unless another method is named. Our marks were set beforehand. A value's is in brackets, and changes between compositions or stresses have to be within 50% of their size, with 80% going the right way.", "The polarisation, against the remanent one of AlScN, AlBN, AlYN, AlGdN, GaScN and ZnMgO films: 7% off on 15 values (mark 10%); the changes are 37% off; 6 of 6 go the right way. This met our marks.", "The steepest slope of a uniform reversal's energy against its polarisation, in stress-free cells, against alloy films' coercive fields: 4.0 times as large on 9 values (mark 50%). This missed our marks. In clamped AlScN it's 6 times. Films switch by nuclei and moving walls.", "That slope's relative changes, against those of coercive fields: the changes are 39% off; 12 of 14 go the right way. This met our marks.", "Barriers have no measured values. Other dopants weren't checked, nor the effects of vacancies.", "VASP's r²SCAN+rVV10 differs by 1% on 6 barriers (of 228 meV per formula unit on average).", "In undoped crystals, on 24 barriers (of 409 meV per formula unit on average), the differences from the RPA are 3% for r²SCAN+rVV10, 4% for r²SCAN, 8% for PBEsol, 4% for LDA and 2% for HSE06.", "The free path is searched twice, the second time harder, and the lower sound one is kept. ", "Our DFT code warns that the Berry phases' mesh is coarse, but 2×2×4 k-points changed 7 polarisations by 0.2% at most.", "Another quasi-random arrangement of the dopants changed 12 uniform barriers by 4% on average, and 19 meV per formula unit at most."], "starting_state": {"r²SCAN+rVV10": {"a_A": 3.128, "c_A": 5.102, "c_over_a": 1.631, "mean_u": 0.377, "least_and_most_buckling_of_a_column_A": [0.44, 0.81], "volume_per_cation_site_A3": 21.61, "by_element": {"Ga": {"coordination": 3.9, "bond_A": 1.935, "bader_charge_e": 1.68}, "Si": {"coordination": 3.8, "bond_A": 1.754, "bader_charge_e": 3.15}, "N": {"coordination": 3.6, "bond_A": 1.882, "bader_charge_e": -1.85}}}, "gap_eV": {"r²SCAN+rVV10": 2.13, "HSE06": 3.08}}, "uniform_reversal": {"by the layered hexagonal structure": {"motion": "Each buckled layer flattens, and buckles the other way.", "barrier_meV_per_formula_unit": {"r²SCAN+rVV10": 423.4, "r²SCAN": 428.4, "PBEsol": 400.4, "LDA": 410.8, "HSE06": 425.7}, "polarisation_uC_per_cm2": {"r²SCAN+rVV10": 139.1, "r²SCAN": 138.5, "PBEsol": 138.6, "LDA": 141.3}, "steepest_slope_as_a_field_there_and_back_MV_per_cm": {"r²SCAN+rVV10": [41.5, 44.4], "r²SCAN": [41.4, 45.1], "PBEsol": [39.7, 41.3], "LDA": [41.1, 42.4]}, "reversed_state's_energy_meV_per_formula_unit": {"r²SCAN+rVV10": 9.8, "r²SCAN": 9.8, "PBEsol": 9.1, "LDA": 9.5}, "r²SCAN+rVV10": {"anions'_mean_travel_against_the_cations_A": 1.259, "effective_charge_of_an_anion_over_that_travel_e": -2.98, "images": {"charge_switched_uC_per_cm2": [0.0, 5.0, 13.3, 28.0, 54.1, 92.6, 138.4, 187.4, 228.0, 253.1, 266.3, 273.5, 278.1], "energy_meV_per_formula_unit": [0.0, 16.9, 64.6, 141.3, 257.4, 375.4, 423.6, 370.7, 250.8, 144.0, 71.1, 26.7, 9.8], "largest_force_left_eV_per_A": 0.04}}, "top": {"r²SCAN+rVV10": {"a_A": 3.232, "c_A": 4.686, "c_over_a": 1.45, "mean_u": 0.5008, "least_and_most_buckling_of_a_column_A": [-0.01, 0.02], "volume_per_cation_site_A3": 21.19, "by_element": {"Ga": {"coordination": 3.6, "bond_A": 1.927, "bader_charge_e": 1.71}, "Si": {"coordination": 3.8, "bond_A": 1.765, "bader_charge_e": 3.15}, "N": {"coordination": 3.3, "bond_A": 1.879, "bader_charge_e": -1.88}}}, "gap_eV": {"r²SCAN+rVV10": 2.03, "HSE06": 2.92}}}}, "lowest_free_path_found": {"search": "PET-MAD relaxed 10 paths, towards 1 reversed state. The one that was kept, by its r²SCAN+rVV10 top, began as the route by the layered hexagonal structure, taken by single columns. It has 19 high summits in PET-MAD, of which r²SCAN+rVV10 refined 1.", "barrier_meV_per_formula_unit": {"r²SCAN+rVV10": 91.9, "r²SCAN": 89.9, "PBEsol": 87.2, "LDA": 90.3, "HSE06": 90.2}, "r²SCAN+rVV10": {"barrier_eV_per_cell": 4.41, "barrier_over_the_lowest_uniform_one": 0.22, "columns_at_the_top": {"under a fifth of the way": 4, "on their way": 1, "over four fifths of the way": 19}}, "top": {"r²SCAN+rVV10": {"a_A": 3.138, "c_A": 5.116, "c_over_a": 1.631, "mean_u": 0.5753, "least_and_most_buckling_of_a_column_A": [-0.82, 0.76], "volume_per_cation_site_A3": 21.81, "by_element": {"Ga": {"coordination": 3.9, "bond_A": 1.932, "bader_charge_e": 1.68}, "Si": {"coordination": 3.8, "bond_A": 1.755, "bader_charge_e": 3.15}, "N": {"coordination": 3.5, "bond_A": 1.882, "bader_charge_e": -1.85}}}, "gap_eV": {"r²SCAN+rVV10": 2.08, "HSE06": 3.0}}}, "changes": {"from": "GaN, stress-free", "the barrier to uniform reversal by the layered hexagonal structure, in meV per formula unit": {"r²SCAN+rVV10": -66.8, "r²SCAN": -67.0, "PBEsol": -67.7, "LDA": -76.2, "HSE06": -64.0, "methods_agree_on_the_sign": "yes"}, "the barrier on the lowest free path found, in meV per formula unit": {"r²SCAN+rVV10": -34.3, "r²SCAN": -30.1, "PBEsol": -31.3, "LDA": -36.3, "HSE06": -26.2, "methods_agree_on_the_sign": "yes"}, "the polarisation that reverses by the layered hexagonal structure, in μC/cm²": {"r²SCAN+rVV10": 4.9, "r²SCAN": 5.0, "PBEsol": 4.9, "LDA": 4.7, "methods_agree_on_the_sign": "yes"}}, "r²SCAN+rVV10_structure_at_the_top_by_the_layered_hexagonal_structure": {"cell_A": [[9.695, 0.0, 0.0], [0.0, 11.195, 0.0], [0.0, 0.0, 9.373]], "fractional_positions": {"Ga": "0.9974 0.9976 0.9695; 0.1691 0.2449 0.9682; 0.9972 0.1660 0.2154; 0.1580 0.4222 0.2060; 0.0131 0.9924 0.4658; 0.1701 0.2508 0.4675; 0.0024 0.1610 0.7190; 0.1692 0.4209 0.7297; 0.9854 0.4972 0.9542; 0.0006 0.6669 0.1831; 0.1655 0.8989 0.1802; 0.0091 0.5110 0.4806; 0.1767 0.7482 0.4694; 0.0092 0.6740 0.7492; 0.1818 0.9096 0.7566; 0.5072 0.2477 0.9735; 0.3332 0.1776 0.2213; 0.5108 0.4311 0.2586; 0.4942 0.2461 0.4634; 0.3366 0.1624 0.7148; 0.3436 0.4876 0.9734; 0.5126 0.7619 0.0047; 0.4830 0.7557 0.4346; 0.4950 0.9155 0.7201; 0.8291 0.2523 0.9557; 0.6731 0.1795 0.2296; 0.6529 0.9933 0.4217; 0.8390 0.2426 0.4772; 0.6621 0.1622 0.7044; 0.8199 0.4229 0.6714; 0.6656 0.5016 0.9708; 0.8193 0.7484 0.9538; 0.8345 0.9094 0.2235; 0.8390 0.7527 0.4773; 0.6509 0.6616 0.6707; 0.8249 0.9186 0.7105", "Si": "0.3456 0.0031 0.0212; 0.3330 0.9938 0.4133; 0.4983 0.4240 0.6831; 0.3310 0.6608 0.1687; 0.3266 0.5064 0.4666; 0.3376 0.6709 0.7733; 0.6627 0.0011 0.0108; 0.8355 0.4227 0.2628; 0.6689 0.6588 0.2579", "N": "0.0024 0.9935 0.2048; 0.1630 0.2564 0.2213; 0.0071 0.1600 0.4675; 0.1794 0.4242 0.4730; 0.0037 0.9896 0.7315; 0.1711 0.2512 0.7154; 0.9970 0.1679 0.9680; 0.1654 0.4162 0.9641; 0.9870 0.4985 0.2216; 0.1842 0.7347 0.2253; 0.0057 0.6747 0.4666; 0.1860 0.9180 0.4618; 0.9961 0.5017 0.7140; 0.1882 0.7412 0.7163; 0.9894 0.6664 0.9665; 0.1908 0.9346 0.9767; 0.3267 0.0046 0.2155; 0.5025 0.2631 0.2347; 0.3311 0.1491 0.4522; 0.4707 0.4193 0.4825; 0.3348 0.0023 0.7204; 0.4969 0.2652 0.7035; 0.3418 0.1584 0.9847; 0.5063 0.4088 0.9604; 0.3313 0.5075 0.2156; 0.4963 0.7153 0.2167; 0.3353 0.6528 0.4711; 0.4813 0.9220 0.4641; 0.3458 0.5107 0.7257; 0.4852 0.7449 0.7225; 0.3453 0.6606 0.9731; 0.5015 0.9323 0.9751; 0.6763 0.0111 0.2057; 0.8373 0.2687 0.2258; 0.6652 0.1628 0.4630; 0.8489 0.4129 0.4581; 0.6603 0.9990 0.7280; 0.8318 0.2504 0.7072; 0.6677 0.1544 0.9710; 0.8257 0.4132 0.9773; 0.6840 0.5046 0.2234; 0.8203 0.7401 0.2216; 0.6605 0.6831 0.4510; 0.8334 0.9227 0.4598; 0.6502 0.4960 0.7143; 0.8267 0.7468 0.7102; 0.6610 0.6654 0.9789; 0.8143 0.9197 0.9747"}}, "run_times": ["one route's r²SCAN+rVV10 relaxations and elastic bands in our DFT code, with starts and steps from PET-MAD (93 atoms): 662 s on 8 vCPUs (AMD EPYC).", "a search for paths with PET-MAD, and its r²SCAN+rVV10 saddles in our DFT code, 2 runs (93 atoms): 2,827 to 6,129 s each on 16 vCPUs (AMD EPYC).", "r²SCAN+rVV10 single points in our DFT code, with a search for lower electronic states and Bader charges (93 atoms): 371 s on 16 vCPUs (AMD EPYC).", "the phases, bands and saddle relaxed again in r²SCAN, in our DFT code, with steps from PET-MAD (93 atoms): 746 s on 8 vCPUs (AMD EPYC).", "r²SCAN single points in our DFT code, with a search for lower electronic states (93 atoms): 94 s on 16 vCPUs (AMD EPYC).", "the phases, bands and saddle relaxed again in PBEsol, in our DFT code, with steps from PET-MAD (93 atoms): 521 s on 8 vCPUs (AMD EPYC).", "PBEsol single points in our DFT code, with a search for lower electronic states (93 atoms): 89 s on 16 vCPUs (AMD EPYC).", "the phases, bands and saddle relaxed again in LDA, in our DFT code, with steps from PET-MAD (93 atoms): 566 s on 8 vCPUs (AMD EPYC).", "LDA single points in our DFT code, with a search for lower electronic states (93 atoms): 52 s on 16 vCPUs (AMD EPYC).", "HSE06 single points in our DFT code, with a search for lower electronic states (93 atoms): 40 s on one H200.", "r²SCAN+rVV10 single points in our DFT code, with a search for lower electronic states and Berry phases (93 atoms): 151 s on 16 vCPUs (AMD EPYC).", "r²SCAN single points in our DFT code, with a search for lower electronic states and Berry phases (93 atoms): 124 s on 16 vCPUs (AMD EPYC).", "PBEsol single points in our DFT code, with a search for lower electronic states and Berry phases (93 atoms): 100 s on 16 vCPUs (AMD EPYC).", "LDA single points in our DFT code, with a search for lower electronic states and Berry phases (93 atoms): 87 s on 16 vCPUs (AMD EPYC)."]}